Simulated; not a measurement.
{"formula": "Li3CuH4", "space_group": "Pmn2_1", "property": "spin–orbit splittings at the band edges", "method": {"name": "r²SCAN with spin–orbit coupling", "program": "dft", "known_error": "In our tests on 11 semiconductors with no atom heavier than tellurium, r²SCAN's split-off energies were typically 5% under the measured ones (in Carrier and Wei, arXiv:cond-mat/0403409), while its gaps are usually too narrow, and its spin splittings have had only one test against measurement (Sakano et al., arXiv:1205.3005)."}, "notes": ["The bands, and so the gap, were made self-consistent with spin–orbit coupling, with no atom moved.", "Coordinates of k are in the reciprocal axes of the conventional cell.", "The remaining notes are on the crystal's structure and ground state.", "The gap in r²SCAN is typically 20 to 30% too narrow, by our tests."], "values": {"r²SCAN_gap_without_the_coupling_eV": 2.48, "r²SCAN_gap_with_the_coupling_eV": 2.47, "valence_top_at": "near k = (0.04, 0, 0)", "conduction_bottom_at": "near k = (0.29, 0, 0)", "valence_spin_splitting_meV": 8, "valence_spin_splitting_coefficient_α_eV_Å": 0.09, "conduction_spin_splitting_meV": 4}, "structure": {"cell": {"a": 5.96, "b": 5.168, "c": 4.689}, "sites": [["Li", "2a", 0, 0.1323, 0], ["Li", "4b", 0.2472, 0.3246, 0.4985], ["Cu", "2a", 0, 0.8155, 0.4957], ["H", "2a", 0, 0.1203, 0.5896], ["H", "2a", 0, 0.8079, 0.15], ["H", "4b", 0.2318, 0.6768, 0.5951]], "relaxed_in": "r²SCAN", "starting_structure": "a calculated one from the Alexandria database"}, "ground_state": {"method": "r²SCAN", "program": "dft", "energy_above_hull_meV_per_atom": 3, "magnetic_order": "none"}, "notes_on_the_results": {"notes": ["Without the coupling, neither edge is a threefold level that lies clear of the other bands, so no split-off energy is given.", "Spins at the valence edge: the band's two branches lie 7.6 meV apart. The edge lies 0.044 Å⁻¹ from Γ, where time reversal makes them meet, and 1.4 meV higher than the band there. Near Γ they part by 2αk, with a linear coefficient α of 0.09 eV Å along [1 0 0], under 0.05 along [0 1 0], and next to nothing at right angles to both. The spins mix Rashba's pattern with Dresselhaus's. Their component along any one axis makes up at most 90% of their squared length, with each direction of k weighted by its splitting squared. Rashba's pattern makes up 80% of the spins' squared length, with the same weights.", "Spins at the conduction edge: the band's two branches lie 4.2 meV apart. The edge is a valley away from the k-points at which time reversal makes them meet, so it has no linear coefficient."]}, "run_times": {"this_property": ["r²SCAN+SOC single point with band energies (16 atoms, 72 k-points, with a search for the band edges over many further k-points): 17 s on 16 vCPUs (Intel Xeon)."]}}